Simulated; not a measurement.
{"formula": "La2CoCu3Ge4", "space_group": "P-4m2", "property": "plasma frequency and Fermi velocity", "method": {"name": "r²SCAN", "program": "The DFT code and BoltzTraP2 26.3.1", "known_error": "In our tests on 28 metals, its plasma frequencies missed the measured ones by 13% in the median and were mostly too high, most of all in the magnets Fe and FeSn, at 1.7 and 2.6 times the measured."}, "notes": ["BoltzTraP2 interpolated the bands from 7136 irreducible k-points. The sums over the Fermi surface are at 300 K, without spin–orbit coupling. The plasma frequency is Drude's, unscreened. All electrons are taken to have one mean free path λ, which isn't calculated. Correlations that make electrons heavier are left out.", "These are the figures of the magnetic order that is given, and can change much with that order.", "The remaining notes are on the crystal's structure and ground state.", "r²SCAN puts the magnetic metals Cr, Fe and Co too low in energy beside many of their compounds, so one that has been made can seem unstable, most of all where that element is among its competing phases.", "r²SCAN can give a metal moments that are too large, or that the real one lacks, and can choose the wrong order."], "values": {"plasma_frequency_eV": 3.11, "rms_fermi_velocity_1e5_m_per_s": 4.11, "resistivity_times_mean_free_path_1e-16_ohm_m2": 23.1, "lowest_plasma_frequency_eV": 2.73, "highest_plasma_frequency_eV": 3.28, "resistivity_times_mean_free_path_along_best_axis_1e-16_ohm_m2": 21.6, "resistivity_times_mean_free_path_along_worst_axis_1e-16_ohm_m2": 27.0}, "structure": {"cell": {"a": 4.232, "c": 10.054}, "sites": [["La", "2g", 0, 0.5, 0.2468], ["Co", "1a", 0, 0, 0], ["Cu", "1b", 0.5, 0.5, 0], ["Cu", "2g", 0, 0.5, 0.6278], ["Ge", "1c", 0.5, 0.5, 0.5], ["Ge", "1d", 0, 0, 0.5], ["Ge", "2g", 0, 0.5, 0.8729]], "relaxed_in": "r²SCAN", "starting_structure": "a calculated one from the Alexandria database"}, "ground_state": {"method": "r²SCAN", "program": "dft", "energy_above_hull_meV_per_atom": 42, "magnetic_order": "antiferromagnetic"}, "notes_on_the_results": {"notes": ["The plasma frequency is 3.28 eV in the ab plane and 2.73 along c, with a root mean square of 3.11. On their own k-mesh, these sums have 0.40 states per eV and atom at the Fermi level.", "The resistivity times λ is 21.6 × 10⁻¹⁶ Ω m² in the ab plane and 27.0 along c, with a harmonic mean of 23.1."]}, "run_times": {"this_property": ["r²SCAN single point with band energies, 42 runs (20 atoms, 288 k-points, spin-polarised): from 76 s (bands at 30 k-points) to 5.9 min (bands at 320 k-points) on 16 vCPUs (AMD EPYC), summing to 3.0 h.", "BoltzTraP2, band interpolation and Boltzmann transport, 6 runs (20 atoms, 16 bands): from 4 s (30 irreducible k-points) to 67 s (2,584 irreducible k-points) on 4 vCPUs (AMD EPYC), summing to 1.8 min.", "BoltzTraP2, band interpolation and Boltzmann transport (20 atoms, 16 bands, 7,136 irreducible k-points): 7.2 min on 32 vCPUs (AMD EPYC).", "Together these used 51 vCPU-hours."]}}